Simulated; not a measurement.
{"material": "amorphous Si₈₂B₁₈ oxynitride with 31% N", "nominal_atomic_percent": {"B": 6.78, "N": 19.32, "O": 43.0, "Si": 30.9}, "how_its_cells_were_made": "The learned potential PET-MAD-S 1.6 cooled 6 melts of about 98 atoms (starting temperature 4200 to 4400 K) at 120 K/ps, with its pressure corrected to DFT's, to 45% of their starting temperature, and then to 300 K in a few ps. VASP, in r²SCAN+rVV10 without spin, then relaxed each glass's atoms and volume at 0 K. Springs kept the hot anions from pairing. So fast a quench leaves more disorder than a real glass has, and the composition may really crystallise or unmix.", "caution": "Some of these results are doubtful; see the notes after them.", "cells": 6, "density": {"method": "The volume that VASP's r²SCAN+rVV10 gave after the learned potential's quench.", "known_error": "It was 4% from the measured density (root mean square) in 45 oxide glasses and dense films.", "g_per_cm3": 2.42}, "thermal_conductivity": {"method": "Calculated by the harmonic theory of Allen and Feldman, in r²SCAN+rVV10 without spin, by our plane-wave PAW DFT code. That relaxed each cell's atoms again at its volume, to 0.003 eV/Å, and found its force constants by perturbation theory, at 500 eV and Γ. They were interpolated to 4×4×4 wavevectors, with the long-ranged forces of the Born charges. A mode's diffusivity sums its couplings to the others by the heat flux, and we gave that sum's delta function a Gaussian's standard deviation of 1.7 to 1.8 meV, which is four spacings of the lower half of the modes. The modes have Bose–Einstein statistics, and the structure is frozen at every temperature. Anharmonicity, the long free paths of sound waves, any electrons' heat and a film's interfaces are left out.", "known_error": "It usually reads low, and it failed its check on films. For about 55 bulk oxide glasses at room temperature, it gave a median 0.8 of the measured value, and 0.65 to 1.1 for eight in ten. About a quarter of those were measured as diffusivities, which we multiplied by our own heat capacities. For 19 oxide and nitride films the median was 0.8 too, but that range was 0.5 to 1.6, and it predicted the changes between one laboratory's films no better than assuming none. In–Zn and In–Ga–Zn oxides read 0.45 to 0.75, and no oxide of Hf or Zr could be checked. Other temperatures are nearly unchecked, and the cold values can be much lower still, as Si₃N₄'s was at 100 K.", "numerical_tests": "In tests on three to fourteen oxide cells each, other k-points, a higher cutoff or HSE06 moved the value at 300 K by under 2%. Twice the atoms moved Al₂O₃'s by 2%, and SiO₂'s by −1 ± 8%. VASP's force constants, with our own sum, agreed within 3% in two cells.", "at_300_k_w_per_m_k": 0.955, "its_standard_error_over_the_cells": 0.02, "by_cell_at_300_k_w_per_m_k": {"1": 0.948, "2": 0.897, "3": 0.936, "4": 0.993, "5": 1.0, "6": 0.953}, "thermal_diffusivity_at_300_k_mm2_per_s": 0.536, "by_temperature_w_per_m_k": {"100 K": 0.417, "150 K": 0.616, "200 K": 0.762, "250 K": 0.872, "300 K": 0.955, "400 K": 1.07, "500 K": 1.14, "600 K": 1.19}}, "minimum_thermal_conductivity": {"method": "Cahill and Pohl's formula, for comparison, with the speeds of sound from Voigt's averages of VASP's r²SCAN+rVV10 elastic constants. For those a learned potential proposed how the ions follow a strain.", "known_error": "For about 75 oxides and nitrides, the value at 300 K was a median 1.0 times the measured one, and 0.7 to 1.6 for eight in ten. Such cells' Young's moduli average about a fifth under the measured ones, so the speeds are probably a tenth low.", "longitudinal_and_transverse_speeds_km_per_s": [7.09, 4.2], "at_300_k_w_per_m_k": 1.3, "at_high_temperature_w_per_m_k": 1.6}, "thermodynamics": {"method": "Our harmonic sums over the same r²SCAN+rVV10 modes of our DFT code, at constant volume.", "known_error": "They weren't checked against measurements. They leave out anharmonicity, expansion, the glass transition and the configurational entropy.", "heat_capacity_j_per_g_k": {"100 K": 0.23, "150 K": 0.383, "200 K": 0.519, "250 K": 0.637, "300 K": 0.738, "400 K": 0.893, "500 K": 1.0, "600 K": 1.08}, "vibrational_entropy_at_300_k_j_per_k_and_mole_of_atoms": 12.1, "zero_point_energy_mev_per_atom": 111.0}, "vibrations": {"method": "Our sums over the same harmonic r²SCAN+rVV10 modes and Allen–Feldman diffusivities of our DFT code, with the cells pooled. A participation ratio is 1 where all atoms share a mode's energy equally.", "known_error": "They weren't checked against measurements. In four cells of various glasses, VASP's wavenumbers agreed within about 5 cm⁻¹ (root mean square). So small a cell describes the lowest band poorly, and overstates a localised mode's participation ratio.", "columns": ["per cent of the modes", "their mean diffusivity in mm²/s", "per cent of the conductivity at 300 K", "their mean participation ratio at Γ", "per cent of the infrared intensity at Γ, by the Born charges of every cell"], "by_wavenumber_per_cm": {"0 to 100": [3.6, 1.046, 12.3, 0.41, 0.0], "100 to 200": [10.0, 0.789, 25.1, 0.46, 0.2], "200 to 300": [11.3, 0.649, 21.6, 0.46, 0.7], "300 to 400": [12.6, 0.517, 17.2, 0.48, 3.3], "400 to 500": [11.0, 0.386, 9.8, 0.44, 6.8], "500 to 600": [6.8, 0.345, 4.5, 0.38, 4.0], "600 to 700": [6.7, 0.34, 3.5, 0.32, 3.8], "700 to 800": [7.8, 0.274, 2.7, 0.31, 6.5], "800 to 900": [6.3, 0.169, 1.1, 0.23, 11.0], "900 to 1000": [6.4, 0.164, 0.8, 0.17, 18.1], "1000 to 1100": [6.7, 0.207, 0.8, 0.19, 19.1], "1100 to 1200": [5.5, 0.243, 0.6, 0.16, 11.2], "1200 to 1300": [2.7, 0.195, 0.2, 0.08, 5.5], "1300 to 1400": [1.4, 0.13, 0.0, 0.06, 4.1], "1400 to 1500": [0.8, 0.056, 0.0, 0.03, 2.6], "1500 to 1600": [0.2, 0.045, 0.0, 0.03, 0.8], "1800 to 1900": [0.2, 0.036, 0.0, 0.02, 1.4], "1900 to 2000": [0.2, 0.016, 0.0, 0.02, 0.8]}}, "dielectric_response": {"method": "Perturbation theory in r²SCAN+rVV10 by our DFT code, on a shifted 2×2×2 mesh, with the ions' part from the harmonic modes at Γ. One soft mode can dominate that part in a cell, so these are medians over every cell.", "known_error": "These weren't themselves checked against measurements. In 356 oxide cells both constants were a median 2% above those of a method in VASP, whose static constant erred by about 25% against measured oxides. That one was 1.6 to 1.8 times too high for five of nine films with much La or Zr, and only 0.4 to 0.6 of the four highest measured constants, those of Nb₂O₅, SrTa₂O₆, LaLuO₃ and a bismuth borate.", "electronic_dielectric_constant": 2.64, "static_dielectric_constant": 4.82, "mean_born_charges_e": {"B": 2.01, "N": -1.99, "O": -1.72, "Si": 3.21}}, "notes_on_the_results": {"caution": ["In these cells, as last relaxed in r²SCAN+rVV10 by our DFT code, boron has only two neighbours within 2 Å at 7 of 40 sites. The learned potential's fast quench often leaves such atoms, which a real glass needn't have. In r²SCAN+rVV10, cells with them typically have a harmonic mode at 1,800 to 2,100 cm⁻¹, which cells without them lack."]}, "run_times": ["r²SCAN+rVV10 relaxation, perturbation theory with a field and Allen–Feldman sums in our DFT code, 6 runs (96 to 101 atoms): 281 to 428 s each on 16 vCPUs (AMD EPYC)."]}